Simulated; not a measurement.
{"formula": "Cd3O2(SO4)", "space_group": "P-1", "property": "effective masses", "method": {"name": "r²SCAN without spin–orbit coupling or phonons, as the bare bands' conductivity masses, averaged over each edge's carriers at 300 K", "program": "The DFT code and BoltzTraP2 26.3.1", "known_error": "In our tests against HSE06 with spin–orbit coupling, r²SCAN's mean masses were 8% off for the electrons of 12 semiconductors and 13% off for the holes of nine, which were mostly too light."}, "notes": ["A carrier's mass is the harmonic mean over directions.", "The distance to the next band is the least at one k-point, among the states within 0.1 eV of the edge.", "Coordinates of k are in the reciprocal axes of the conventional cell.", "The remaining notes are on the crystal's structure and ground state.", "The gap of an oxide of Zn, Cd, In or tetravalent Sn in r²SCAN is often half the real one."], "caution": "The crystal's structure or ground state is in some doubt; see the notes after the results.", "values": {"electron_mass_mₑ": 0.36, "electron_masses_by_direction_mₑ": {"at 19° from [10−1]": 0.34, "at 17° from [1−11]": 0.36, "at 10° from [110]": 0.37}, "electron_density_of_states_mass_mₑ": 0.35, "effective_density_of_conduction_states_at_300_K_per_cm3": 5.2e+18, "conduction_bottom_at": "Γ", "distance_to_the_next_conduction_band_eV": 2.79, "hole_mass_mₑ": 2.9, "hole_masses_by_direction_mₑ": {"at 10° from a": 1.6, "at 13° from b": 3.5, "at 11° from the normal to the ab plane": 8.9}, "hole_density_of_states_mass_mₑ": 3.3, "effective_density_of_valence_states_at_300_K_per_cm3": 1.5e+20, "valence_top_at": "zone-boundary point k = (0, 0.5, 0.5)", "distance_to_the_next_valence_band_eV": 0.17}, "structure": {"cell": {"a": 6.984, "b": 6.954, "c": 6.889, "alpha": 61.36, "beta": 90.02, "gamma": 75.17}, "sites": [["Cd", "2i", 0.1542, 0.0429, 0.1408], ["Cd", "2i", 0.2714, 0.5002, 0.1608], ["Cd", "2i", 0.3184, 0.9915, 0.6563], ["S", "2i", 0.2147, 0.5336, 0.6615], ["O", "2i", 0.0963, 0.7672, 0.4915], ["O", "2i", 0.0836, 0.4257, 0.8245], ["O", "2i", 0.1807, 0.865, 0.9506], ["O", "2i", 0.343, 0.136, 0.3023], ["O", "2i", 0.2993, 0.393, 0.5578], ["O", "2i", 0.3795, 0.5479, 0.7869]], "relaxed_in": "r²SCAN", "starting_structure": "a calculated one from the Open Quantum Materials Database"}, "ground_state": {"method": "r²SCAN", "program": "dft", "energy_above_hull_meV_per_atom": 0, "magnetic_order": "none"}, "notes_on_the_results": {"notes": ["The remaining notes are on the crystal's structure and ground state.", "The crystal's relaxation moved far from the starting structure."]}, "run_times": {"this_property": ["r²SCAN single point with band energies, 5 runs (20 atoms, 48 k-points): from 12 s (bands at 320 k-points) to 33 s (bands at 296 k-points) on 16 vCPUs, summing to 1.9 min.", "BoltzTraP2, band interpolation and Boltzmann transport (20 atoms, 4 bands, 612 irreducible k-points): 7 s on 4 vCPUs (Intel Xeon).", "Together these used 30 vCPU-minutes."]}}